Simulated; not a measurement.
{"property": "migration barrier of a dopant or an impurity", "host": "CoSi2", "host_structure": "fluorite-type", "guest": "Pt", "defect": "Pt on a site of Co, paired with a vacancy of Co", "definition": "The highest point of the lowest path that was found on which the guest can travel without end in at least one direction, counted from the defect's lowest form (a form is a relaxed local minimum). As for diffusion in equilibrium, the path needn't pass through that form, though a guest that starts there has to get out of it first. Only paths on which the vacancy stays within 5.2 Å of the guest's site count, so the path has any way that the vacancy needs round the guest as well as their exchange. At most one host atom may be on a site of another element, and it has to stay near the guest. It leaves out the energy to form the vacancy.", "method": "Plane-wave PAW DFT in our DFT code, on the host's r²SCAN lattice, with the supercell fixed and all atoms free. Forms were relaxed from many starts and joined by climbing-image elastic bands, in r²SCAN at 420 eV, in 96 sites with 2×2×2 k-points. In all it took 47 relaxations and 71 bands in r²SCAN. r²SCAN's barrier is from single points on the deciding structures, at 520 eV with 5×5×5 k-points. It has no spin polarisation. There is no zero-point, thermal, spin–orbit or added dispersion term.", "known_errors": "r²SCAN missed 10 measured activation energies of solutes in Cu and Al by 0.23 eV on average (at worst 0.56 too low). No other host was checked. The search can miss a lower form or path. A second one, with other random starts and twice the effort, moved 3 of 97 barriers by over 0.1 eV. VASP, on the same structures, came within 0.02 eV of 18 r²SCAN barriers of closed-shell defects in hosts with a gap, on average, and 0.11 at worst.", "migration_barrier_eV": {"r2SCAN": 2.98}, "r2SCAN_barrier_is_for_travel": "in all three dimensions, to within about 0.05 eV", "directions": {"about": "These are r²SCAN's as relaxed, and those by extent count from form A. Directions and planes are in the conventional cell, and stand for their equivalents, which together may span more dimensions than one path does. All but the lowest had a lighter search, and so are upper bounds.", "r2SCAN_barriers_by_extent_of_travel_eV": {"in all three dimensions": 2.8}}, "path": {"about": "Structures and energies here are r²SCAN's as relaxed, before the final single points, and energies count from form A. A letter stands for all of a form's copies by symmetry, and a hop may be taken either way. Up to five of the lowest forms are listed, with those on the path. Other atoms than those named may lie well off their sites.", "forms": {"A": {"r2SCAN_energy_eV": 0.0, "is": "Pt on a site of Co, with a site of Co empty 3.8 Å from its own. Nearest to the guest are 8 Si at 2.43 to 2.49 Å."}, "B": {"r2SCAN_energy_eV": 0.85, "is": "Pt on a site of Co, with a site of Si empty 2.3 Å from its own, and a host atom on another element's site. Nearest to the guest are 7 Si at 2.39 to 2.55 Å."}, "C": {"r2SCAN_energy_eV": 1.2, "is": "Pt on a site of Co, with a site of Co empty 3.8 Å from its own. Nearest to the guest are 8 Si at 2.43 to 2.53 Å and 1 Co at 2.63 Å."}, "D": {"r2SCAN_energy_eV": 1.34, "is": "Pt 0.3 Å from a site of Si, with a site of Co empty 2.3 Å from its own, and a host atom on another element's site. Nearest to the guest are 4 Si at 2.38 to 2.46 Å, 2 Co at 2.54 Å and 3 Si at 2.87 to 2.91 Å."}, "E": {"r2SCAN_energy_eV": 1.52, "is": "Pt on a site of Co, with a site of Co empty 3.8 Å from its own. Nearest to the guest are 8 Si at 2.37 to 2.49 Å."}, "F": {"r2SCAN_energy_eV": 2.33, "is": "Pt between the sites, which leaves two sites empty, 3.8 Å apart. Nearest to the guest are 4 Si at 2.31 to 2.38 Å, 3 Co at 2.62 to 2.67 Å, 4 Si at 2.67 to 2.74 Å and at least 1 Co at 2.89 Å."}}, "hops": [{"hop": 1, "between": ["F", "A"], "largest_moves": "Pt by 2.2 Å", "r2SCAN_energies_along_it_eV": [2.33, 2.39, 2.47, 2.07, 1.05, 0.22, 0.0]}, {"hop": 2, "between": ["A", "F"], "largest_moves": "Pt by 2.5 Å", "r2SCAN_energies_along_it_eV": [0.0, 0.25, 0.97, 2.18, 2.47, 2.38, 2.33, 2.36, 2.33]}, {"hop": 3, "between": ["E", "A"], "largest_moves": "Co by 2.6 Å", "r2SCAN_energies_along_it_eV": [1.52, 1.66, 2.38, 2.84, 2.38, 1.25, 0.3, 0.0], "is_the_highest": true}, {"hop": 4, "between": ["E", "E"], "largest_moves": "Si by 0.4 Å", "r2SCAN_energies_along_it_eV": [1.52, 1.52, 1.52, 1.52, 1.52]}], "a_sequence_of_hops_that_repeats": [1, 2, 3, 4, 3], "at_the_highest_saddle": "Nearest to the guest are 8 Si at 2.39 to 2.49 Å."}, "r2SCAN_as_relaxed_by_sites_in_the_supercell_eV": {"96": 2.8}, "structures": {"about": "The cells are the host's r²SCAN ones. The atoms are those within 4.5 Å of the guest, in Å from it, as r²SCAN relaxed them. The saddle needn't lie beside the lowest form.", "space_group": "Fm-3m (225)", "conventional_cell_ang": [[5.315, 0.0, 0.0], [0.0, 5.315, 0.0], [0.0, 0.0, 5.315]], "supercell_ang": [[0.0, -10.63, 0.0], [-10.63, 0.0, 0.0], [0.0, 0.0, -10.63]], "lowest_form": ["Pt 0.00 0.00 0.00", "Si -1.41 1.41 1.39", "Si -1.41 1.41 -1.39", "Si 1.49 1.35 1.42", "Si -1.35 -1.49 1.42", "Si 1.49 1.35 -1.42", "Si -1.35 -1.49 -1.42", "Si 1.46 -1.46 -1.39", "Si 1.46 -1.46 1.39", "Co 0.04 2.61 2.65", "Co -2.61 -0.04 2.65", "Co 0.04 2.61 -2.65", "Co -2.61 -0.04 -2.65", "Co 2.74 2.61 0.00", "Co -2.61 -2.74 0.00", "Co 2.73 -0.07 2.67", "Co 0.07 -2.73 2.67", "Co 2.73 -0.07 -2.67", "Co 0.07 -2.73 -2.67", "Co 2.74 -2.74 0.00", "Si -3.93 1.27 -1.34", "Si -1.28 3.93 -1.34", "Si -1.27 3.93 1.34", "Si -3.93 1.27 1.34", "Si -1.26 1.26 4.00", "Si -1.26 1.26 -4.00", "Si 1.41 3.94 -1.34", "Si -3.94 -1.41 -1.34", "Si 1.41 3.94 1.34", "Si -3.94 -1.41 1.34", "Si 1.39 1.27 3.99", "Si -1.27 -1.39 3.99", "Si 1.39 1.27 -3.99", "Si -1.27 -1.39 -3.99", "Si 4.05 1.26 -1.34", "Si 4.05 1.26 1.34", "Si -1.26 -4.05 1.34", "Si -1.26 -4.05 -1.34", "Si 1.40 -1.40 3.99", "Si 1.39 -1.39 -3.99", "Si 4.07 -1.39 1.32", "Si 4.07 -1.38 -1.32", "Si 1.38 -4.07 -1.32", "Si 1.38 -4.07 1.32"], "highest_saddle": ["Pt 0.00 0.00 0.00", "Si 1.39 -0.95 1.70", "Si 1.40 -1.42 -1.36", "Si -1.46 -1.37 -1.37", "Si 1.37 1.46 -1.39", "Si -1.44 1.43 -1.38", "Si -1.44 -1.38 1.44", "Si -1.44 1.42 1.43", "Si 1.39 1.45 1.47", "Co 2.64 0.01 -2.60", "Co -0.02 -2.66 -2.58", "Co 0.11 -2.58 2.67", "Co 2.63 2.68 0.07", "Co -2.71 -2.63 0.05", "Co -0.03 2.70 -2.66", "Co -2.72 0.03 -2.65", "Co -2.70 2.68 0.03", "Co -0.01 2.68 2.71", "Co -2.71 0.00 2.70", "Co 2.62 -2.71 1.55", "Si 1.26 -1.29 -3.91", "Si 1.30 1.35 -3.94", "Si 3.98 -1.28 -1.30", "Si -1.37 -1.32 -3.95", "Si 1.28 3.99 -1.30", "Si 4.02 -1.06 1.43", "Si 1.27 -4.01 -1.29", "Si -1.39 -3.95 1.37", "Si 3.97 1.39 -1.32", "Si -4.02 -1.28 -1.29", "Si -1.38 1.36 -3.97", "Si 1.28 4.01 1.36", "Si -1.41 -3.98 -1.31", "Si 3.97 1.40 1.38", "Si -1.39 4.00 -1.33", "Si -1.38 4.01 1.37", "Si -1.36 -1.31 4.03", "Si -4.02 1.36 1.36", "Si -4.04 -1.30 1.36", "Si -4.04 1.36 -1.31", "Si 1.25 1.35 4.06", "Si -1.38 1.35 4.03"]}, "warnings_in_any_run_including_those_set_aside": {"cutoff_below_recommended": "The cutoff of 420 eV is below the recommended 500 eV.", "neb_end_point": "The first end point is at least 0.373 eV higher than another geometry on the same side of the energy maximum, so the barrier from this end point is underestimated.", "barrier_in_doubt": "The path is highest at an end point, so it has no barrier, to the accuracy of force_tolerance."}, "run_times": ["a stretch of the search, which is many r²SCAN relaxations and elastic bands, in our DFT code, 5 runs (95 atoms): 459 to 6,719 s each on 16 vCPUs (AMD EPYC).", "r²SCAN single point, at the higher cutoff and on the finer mesh, in our DFT code, 3 runs (95 atoms): 355 to 408 s each on 16 vCPUs (AMD EPYC)."]}